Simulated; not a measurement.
{"subject": "Diffusion of In in place of Ru, with one Ru vacancy, along the Σ3 (112)[1-10] symmetric tilt boundary of RuAl (CsCl type)", "series": ["Vacancies, alone or with a guest, diffusing along the Σ3 (112)[1-10] symmetric tilt boundary of RuAl (CsCl type), in which the moving element changes", "Diffusion of In in place of Ru, with one Ru vacancy, along grain boundaries of RuAl (CsCl type), in which the boundary changes"], "method": "Plane-wave PAW r²SCAN, at a cutoff of 450 eV, with no spin–orbit coupling, zero-point energy, tunnelling or entropy. The periodic cell has 176 sites and one defect, 9.9 Å from its images. Its size is fixed, as are the atoms at its second boundary, 13.5 Å away. The perfect crystal's cell has 128 sites, and meshes that are about as dense. A learned potential proposed the defect's forms and the hops between them, some of several atoms at once, within about 4.5 Å of the boundary. An optimiser of ours then relaxed on r²SCAN's forces the forms that might be lowest, and the forms and saddles of the lowest routes, aiming at 0.03 eV/Å, on 4 k-points and with a Gaussian smearing of 0.25 eV. Those runs had no spin. It passed by those of the host's hops that the potential, corrected by the case's DFT results, put about 0.3 eV or more under their route's top. Hops in which atoms pass from site to site in a ring round the cell, or that take an antisite about half its width from the rest of the defect, were left out. Each relaxed hop was traced from end to end, in steps that move no atom by more than about 1 Å, so a short one may have no points but its ends and its top. No frequencies were calculated. Each energy is a single point on 24 k-points, with a search for lower electronic states, extrapolated from a smearing of 0.15 eV. There the program solves a few k-points and interpolates to the rest, and the search's trials take a coarser mesh. The other methods are such single points on r²SCAN's deciding structures, on 24 k-points, scaled to their own volume of RuAl: PBEsol (360 eV, lengths × 0.9975) and RPBE (360 eV, lengths × 1.0131). Lengths, charges and moments are r²SCAN's. A route is a chain of hops that carries In on without end, at least partly along the named direction, and its migration barrier is its highest point over that defect's lowest form. A guest and its vacancy or extra atom travel together, within about half the cell's width, so routes on which they part are left out. Of the host's atoms only Ru was sent from site to site, so forms and routes with antisites weren't sought, though any that turned up count. They could raise or lower the barrier. Each migration barrier counts from the lowest state in its own cell, so where the boundary binds the mover it can have a higher one than the crystal and still carry more.", "known_errors": "In random cases without a gap, a second search, twice as hard and on another potential, changed the easiest direction's value by 0.03 eV on average (2% of the mean value), and by over 0.1 eV in 4 of 32, and the other direction's by 0.02 eV on average (1% of the mean value), and by over 0.1 eV in 3 of 32. In tests, mostly of metals' grain boundaries, a new search in a cell of about twice the area changed the easiest direction's value by 0.15 eV on average (8% of the mean value), and by over 0.1 eV in 7 of 12, and the other direction's by 0.13 eV on average (6% of the mean value), and by over 0.1 eV in 3 of 11. One ordered boundary or interface at 0 K isn't a real one, which is more disordered and has many routes. ", "lab_check": "Too few measurements could be compared to pass or fail our migration barriers in conducting compounds. The mean error of r²SCAN was 1.56 eV for 3 loosely measured activation energies of guests in films of TiN (205% of their size, with all of ours too high). Such measurements disagree widely, and a film may have open gaps between its grains.", "clean_boundary": {"method": "r²SCAN", "crystal": "CsCl type", "sigma": 3, "disorientation_deg": 60.0, "energy_J_m2": 0.633, "excess_volume_A": 0.14, "work_of_separation_J_m2": 4.86, "roomiest_hole_radius_A": 1.87, "roomiest_hole_radius_in_the_bulk_A": 1.67, "repeat_in_coincidence_cells": 1, "found_by": "A search of 1,492 trials on interatomic potentials, ranked by the learned PET-MAD, varied the grains' slide, the boundary's number of atoms and its repeat, at the crystal's composition. r²SCAN relaxed the lowest candidates, and this is the lowest of those that ended soundly, or the simplest that ties with it."}, "doubts": ["Some of these results are doubtful; see the notes after them."], "in_the_perfect_crystal": [{"defect": "In in place of Ru, with one Ru vacancy", "searched": {"PET-MAD": {"starts": 20, "forms": 5, "paths": 8}, "r²SCAN": {"forms": 6, "paths": 4, "further_tops_looked_at": 1}}, "forms": [{"form": "A", "In": {"neighbours_A": {"Al": [2.77, 2.77, 2.77, 2.77, 2.77, 2.77, 2.77, 2.77], "Ru": [2.88, 2.88, 2.9, 2.9, 2.9, 2.9]}, "next_atom_beyond_those_A": 4.23, "Voronoi_volume_A3": 15.0, "from_the_nearest_Ru_site_A": 0.0, "Bader_charge_e": -0.23}, "emptiest_Ru_site_before_it_was_emptied": {"neighbours_A": {"Al": [2.58, 2.58, 2.58, 2.58, 2.58, 2.58, 2.58, 2.58], "Ru": [2.98, 2.98, 2.98, 2.98, 2.98, 2.98]}, "next_atom_beyond_those_A": 4.22, "Voronoi_volume_A3": 13.3}, "nearest_atom_to_that_site_now_A": 2.57, "In_to_that_A": 5.97, "over_the_lowest_form_eV": {"r²SCAN": 0.0}}, {"form": "B", "In": {"neighbours_A": {"Al": [2.75, 2.75, 2.75, 2.75, 2.8, 2.8, 2.8, 2.8], "Ru": [2.86, 2.88, 2.88, 2.88, 2.88]}, "next_atom_beyond_those_A": 4.19, "Voronoi_volume_A3": 15.5, "from_the_nearest_Ru_site_A": 0.06, "Bader_charge_e": -0.36}, "emptiest_Ru_site_before_it_was_emptied": {"neighbours_A": {"Al": [2.58, 2.58, 2.58, 2.58, 2.58, 2.58, 2.58, 2.58], "Ru": [2.98, 2.98, 2.98, 2.98, 2.98, 2.98]}, "next_atom_beyond_those_A": 4.22, "Voronoi_volume_A3": 13.3}, "nearest_atom_to_that_site_now_A": 2.61, "In_to_that_A": 3.04, "over_the_lowest_form_eV": {"r²SCAN": 0.04}}, {"form": "C", "In": {"neighbours_A": {"Al": [2.76, 2.76, 2.76, 2.78, 2.78, 2.78, 2.8, 2.85], "Ru": [2.88, 2.88, 2.89, 2.93, 2.93, 2.93]}, "next_atom_beyond_those_A": 4.22, "Voronoi_volume_A3": 15.2, "from_the_nearest_Ru_site_A": 0.04, "Bader_charge_e": -0.31}, "emptiest_Ru_site_before_it_was_emptied": {"neighbours_A": {"Al": [2.58, 2.58, 2.58, 2.58, 2.58, 2.58, 2.58, 2.58], "Ru": [2.98, 2.98, 2.98, 2.98, 2.98, 2.98]}, "next_atom_beyond_those_A": 4.22, "Voronoi_volume_A3": 13.3}, "nearest_atom_to_that_site_now_A": 2.28, "In_to_that_A": 5.13, "over_the_lowest_form_eV": {"r²SCAN": 0.11}}, {"form": "D", "In": {"neighbours_A": {"Al": [2.77, 2.77, 2.77, 2.77, 2.77, 2.77, 2.78, 2.78], "Ru": [2.89, 2.89, 2.91, 2.91, 2.91, 2.92]}, "next_atom_beyond_those_A": 4.22, "Voronoi_volume_A3": 15.0, "from_the_nearest_Ru_site_A": 0.0, "Bader_charge_e": -0.31}, "emptiest_Ru_site_before_it_was_emptied": {"neighbours_A": {"Al": [2.58, 2.58, 2.58, 2.58, 2.58, 2.58, 2.58, 2.58], "Ru": [2.98, 2.98, 2.98, 2.98, 2.98, 2.98]}, "next_atom_beyond_those_A": 4.22, "Voronoi_volume_A3": 13.3}, "nearest_atom_to_that_site_now_A": 2.52, "In_to_that_A": 4.21, "over_the_lowest_form_eV": {"r²SCAN": 0.18}}], "main_hops": [{"hop": 1, "between_forms": ["B", "B"], "atoms_that_move_A": [["In", 3.1]], "In_at_the_top": {"neighbours_A": {"Al": [2.54, 2.54, 2.54, 2.54]}, "next_atom_beyond_those_A": 3.26, "Voronoi_volume_A3": 19.4, "Bader_charge_e": -0.45, "moment_muB": 0.01}, "top_over_its_two_ends_eV": {"r²SCAN": [1.92, 1.92]}, "top_over_the_lowest_form_eV": {"r²SCAN": 1.96}}, {"hop": 2, "between_forms": ["one that isn't listed", "D"], "atoms_that_move_A": [["Ru", 2.94]], "Ru_at_the_top": {"neighbours_A": {"Al": [2.38, 2.38, 2.38, 2.38]}, "next_atom_beyond_those_A": 3.27, "Voronoi_volume_A3": 17.6, "Bader_charge_e": -1.58}, "top_over_the_lowest_form_eV": {"r²SCAN": 2.22}}, {"hop": 3, "between_forms": ["B", "D"], "atoms_that_move_A": [["Ru", 2.95]], "Ru_at_the_top": {"neighbours_A": {"Al": [2.38, 2.38, 2.39, 2.39]}, "next_atom_beyond_those_A": 3.26, "Voronoi_volume_A3": 17.9, "Bader_charge_e": -1.61}, "top_over_its_two_ends_eV": {"r²SCAN": [2.3, 2.16]}, "top_over_the_lowest_form_eV": {"r²SCAN": 2.34}}], "lowest_route_in_any_direction": {"hops_in_a_repeat": 9, "repeat_A": 2.98, "highest_hop": 3, "migration_barrier_eV": {"r²SCAN": 2.34, "PBEsol": 2.47, "RPBE": 2.2}}}], "at_the_boundary": [{"defect": "In in place of Ru, with one Ru vacancy", "searched": {"PET-MAD": {"starts": 76, "forms": 59, "paths": 245}, "r²SCAN": {"forms": 18, "paths": 10, "further_tops_looked_at": 5}}, "forms": [{"form": "A", "In": {"height_A": 1.07, "neighbours_A": {"Al": [2.69, 2.79, 2.81, 2.81, 2.85, 2.86, 2.94], "Ru": [2.82, 2.82, 2.97, 2.97, 3.07]}, "next_atom_beyond_those_A": 3.39, "Voronoi_volume_A3": 17.6, "from_the_nearest_Ru_site_A": 0.2, "Bader_charge_e": -0.13}, "emptiest_Ru_site_before_it_was_emptied": {"height_A": 1.26, "neighbours_A": {"Ru": [2.51, 2.94, 2.94, 2.97, 2.97, 3.0], "Al": [2.57, 2.61, 2.61, 2.61, 2.64, 2.64, 2.65]}, "next_atom_beyond_those_A": 3.66, "Voronoi_volume_A3": 13.6}, "nearest_atom_to_that_site_now_A": 2.33, "In_to_that_A": 2.33, "over_the_lowest_form_eV": {"r²SCAN": 0.0}}, {"form": "B", "In": {"height_A": 1.28, "neighbours_A": {"Ru": [2.64, 2.85, 2.86, 2.88, 2.91], "Al": [2.7, 2.78, 2.78, 2.78, 2.8, 2.8, 2.82]}, "next_atom_beyond_those_A": 3.62, "Voronoi_volume_A3": 16.0, "from_the_nearest_Ru_site_A": 0.09, "Bader_charge_e": -0.21}, "emptiest_Ru_site_before_it_was_emptied": {"height_A": 0.0, "neighbours_A": {"Al": [2.56, 2.6, 2.63, 2.63, 2.68, 2.68, 2.68, 2.68], "Ru": [2.94, 2.94, 2.94, 2.94, 3.07, 3.07]}, "next_atom_beyond_those_A": 4.13, "Voronoi_volume_A3": 14.0}, "nearest_atom_to_that_site_now_A": 2.59, "In_to_that_A": 2.91, "over_the_lowest_form_eV": {"r²SCAN": 0.39}}, {"form": "C", "In": {"height_A": 0.01, "neighbours_A": {"Al": [2.69, 2.76, 2.78, 2.81, 2.82, 2.83, 2.86, 2.86], "Ru": [2.83, 2.9, 2.93, 2.93, 2.98]}, "next_atom_beyond_those_A": 4.15, "Voronoi_volume_A3": 16.0, "from_the_nearest_Ru_site_A": 0.01, "Bader_charge_e": -0.35}, "emptiest_Ru_site_before_it_was_emptied": {"height_A": 1.26, "neighbours_A": {"Ru": [2.51, 2.94, 2.94, 2.97, 2.97, 3.0], "Al": [2.57, 2.61, 2.61, 2.61, 2.64, 2.64, 2.65]}, "next_atom_beyond_those_A": 3.66, "Voronoi_volume_A3": 13.6}, "nearest_atom_to_that_site_now_A": 2.46, "In_to_that_A": 2.93, "over_the_lowest_form_eV": {"r²SCAN": 0.61}}, {"form": "D", "In": {"height_A": 0.01, "neighbours_A": {"Al": [2.7, 2.75, 2.79, 2.8, 2.85, 2.85, 2.86, 2.86], "Ru": [2.89, 2.89, 2.92, 2.92, 2.97, 2.99]}, "next_atom_beyond_those_A": 4.14, "Voronoi_volume_A3": 15.6, "from_the_nearest_Ru_site_A": 0.02, "Bader_charge_e": -0.24}, "emptiest_Ru_site_before_it_was_emptied": {"height_A": 2.46, "neighbours_A": {"Al": [2.54, 2.54, 2.56, 2.58, 2.59, 2.6, 2.6, 2.62], "Ru": [2.97, 2.97, 2.99, 3.04, 3.04, 3.07]}, "next_atom_beyond_those_A": 4.13, "Voronoi_volume_A3": 13.3}, "nearest_atom_to_that_site_now_A": 2.47, "In_to_that_A": 4.12, "over_the_lowest_form_eV": {"r²SCAN": 1.11}}, {"form": "E", "In": {"height_A": 2.49, "neighbours_A": {"Al": [2.74, 2.75, 2.78, 2.78, 2.78, 2.79, 2.79, 2.84], "Ru": [2.83, 2.83, 2.9, 2.92, 2.92]}, "next_atom_beyond_those_A": 4.2, "Voronoi_volume_A3": 15.7, "from_the_nearest_Ru_site_A": 0.04, "Bader_charge_e": -0.37, "moment_muB": 0.0}, "emptiest_Ru_site_before_it_was_emptied": {"height_A": 0.0, "neighbours_A": {"Al": [2.56, 2.6, 2.63, 2.63, 2.68, 2.68, 2.68, 2.68], "Ru": [2.94, 2.94, 2.94, 2.94, 3.07, 3.07]}, "next_atom_beyond_those_A": 4.13, "Voronoi_volume_A3": 14.0}, "nearest_atom_to_that_site_now_A": 2.54, "In_to_that_A": 3.09, "over_the_lowest_form_eV": {"r²SCAN": 1.12}}, {"form": "F", "In": {"height_A": 0.05, "neighbours_A": {"Al": [2.69, 2.75, 2.76, 2.83, 2.83, 2.83, 2.89, 2.89], "Ru": [2.85, 2.85, 2.9, 2.91, 2.93]}, "next_atom_beyond_those_A": 4.11, "Voronoi_volume_A3": 15.8, "from_the_nearest_Ru_site_A": 0.07, "Bader_charge_e": -0.46}, "emptiest_Ru_site_before_it_was_emptied": {"height_A": 2.46, "neighbours_A": {"Al": [2.54, 2.54, 2.56, 2.58, 2.59, 2.6, 2.6, 2.62], "Ru": [2.97, 2.97, 2.99, 3.04, 3.04, 3.07]}, "next_atom_beyond_those_A": 4.13, "Voronoi_volume_A3": 13.3}, "nearest_atom_to_that_site_now_A": 2.57, "In_to_that_A": 3.14, "over_the_lowest_form_eV": {"r²SCAN": 1.16}}, {"form": "G", "In": {"height_A": 2.42, "neighbours_A": {"Al": [2.74, 2.74, 2.78, 2.78, 2.8, 2.8, 2.83, 2.91], "Ru": [2.83, 2.84, 2.86, 2.94, 2.96, 2.97]}, "next_atom_beyond_those_A": 4.19, "Voronoi_volume_A3": 15.2, "from_the_nearest_Ru_site_A": 0.07, "Bader_charge_e": -0.24}, "emptiest_Ru_site_before_it_was_emptied": {"height_A": 2.46, "neighbours_A": {"Al": [2.54, 2.54, 2.56, 2.58, 2.59, 2.6, 2.6, 2.62], "Ru": [2.97, 2.97, 2.99, 3.04, 3.04, 3.07]}, "next_atom_beyond_those_A": 4.13, "Voronoi_volume_A3": 13.3}, "nearest_atom_to_that_site_now_A": 2.24, "In_to_that_A": 4.88, "over_the_lowest_form_eV": {"r²SCAN": 1.53}}], "main_hops": [{"hop": 1, "between_forms": ["B", "C"], "atoms_that_move_A": [["In", 2.9]], "In_at_the_top": {"height_A": 0.7, "neighbours_A": {"Al": [2.51, 2.54, 2.58], "Ru": [2.59]}, "next_atom_beyond_those_A": 2.88, "Voronoi_volume_A3": 19.2, "Bader_charge_e": -0.29}, "top_over_its_two_ends_eV": {"r²SCAN": [1.44, 1.22]}, "top_over_the_lowest_form_eV": {"r²SCAN": 1.83}}, {"hop": 2, "between_forms": ["D", "C"], "atoms_that_move_A": [["Ru", 2.95]], "Ru_at_the_top": {"height_A": 1.81, "neighbours_A": {"Al": [2.39, 2.41, 2.41, 2.43]}, "next_atom_beyond_those_A": 3.17, "Voronoi_volume_A3": 17.8, "Bader_charge_e": -1.57, "moment_muB": 0.01}, "top_over_its_two_ends_eV": {"r²SCAN": [1.56, 2.05]}, "top_over_the_lowest_form_eV": {"r²SCAN": 2.67}}, {"hop": 3, "between_forms": ["F", "E"], "atoms_that_move_A": [["In", 3.16]], "In_at_the_top": {"height_A": 1.17, "neighbours_A": {"Al": [2.53, 2.55, 2.55, 2.56]}, "next_atom_beyond_those_A": 3.19, "Voronoi_volume_A3": 19.9, "Bader_charge_e": -0.6}, "top_over_its_two_ends_eV": {"r²SCAN": [2.13, 2.17]}, "top_over_the_lowest_form_eV": {"r²SCAN": 3.29}}, {"hop": 4, "between_forms": ["E", "G"], "atoms_that_move_A": [["Ru", 3.11]], "Ru_at_the_top": {"height_A": 1.3, "neighbours_A": {"Al": [2.34, 2.39, 2.4, 2.4]}, "next_atom_beyond_those_A": 3.22, "Voronoi_volume_A3": 18.3, "Bader_charge_e": -1.73}, "top_over_its_two_ends_eV": {"r²SCAN": [2.79, 2.38]}, "top_over_the_lowest_form_eV": {"r²SCAN": 3.91}}], "lowest_route_along_[1-10]": {"hops_in_a_repeat": 6, "repeat_A": {"[1-10]": 4.22, "[11-1]": 0.0}, "highest_hop": 2, "migration_barrier_eV": {"r²SCAN": 2.67, "PBEsol": 2.72, "RPBE": 2.48}}, "lowest_route_along_[11-1]": {"hops_in_a_repeat": 12, "repeat_A": {"[1-10]": 0.0, "[11-1]": 5.17}, "highest_hop": 4, "migration_barrier_eV": {"r²SCAN": 3.91, "PBEsol": 4.02, "RPBE": 3.67}}}], "result": {"in the perfect crystal": {"migration_barrier_eV": {"r²SCAN": 2.34, "PBEsol": 2.47, "RPBE": 2.2}}, "along [1-10]": {"migration_barrier_eV": {"r²SCAN": 2.67, "PBEsol": 2.72, "RPBE": 2.48}}, "along [11-1]": {"migration_barrier_eV": {"r²SCAN": 3.91, "PBEsol": 4.02, "RPBE": 3.67}}, "segregation_energy_eV_negative_if_bound": {"r²SCAN": -1.01, "PBEsol": -1.03, "RPBE": -1.01}, "easiest_top_over_the_lowest_state_in_the_perfect_crystal_eV": {"r²SCAN": 1.65, "PBEsol": 1.68, "RPBE": 1.48}, "easiest_direction_less_the_perfect_crystal_eV": {"r²SCAN": 0.32, "PBEsol": 0.25, "RPBE": 0.28}, "agreement": "The methods agree on the sign. In r²SCAN, PBEsol and RPBE the migration barrier is higher along the boundary. They span 0.07 eV, or 22% of the largest.", "with_the_segregation_energy_counted": {"about": "That difference plus the segregation energy is the change in the activation energy of the flux that this defect carries, while it's dilute and in equilibrium with the perfect crystal. A strongly bound one soon fills its sites, and then gains less. Another defect may carry more.", "easiest_direction_less_the_perfect_crystal_eV": {"r²SCAN": -0.69, "PBEsol": -0.79, "RPBE": -0.72}, "agreement": "The methods agree on the sign. In r²SCAN, PBEsol and RPBE that flux has a lower activation energy along the boundary. They span 0.10 eV, or 13% of the largest."}, "log10_rates": {"about": "The common logarithm of (kT/h) exp(−E/kT), per second, with that migration barrier as E. The prefactor is assumed, and entropies and correlation are left out, so it may be off by a few powers of ten. It's for a defect that is already there.", "at_100_C": {"easiest direction": {"r²SCAN": -23.2, "PBEsol": -23.8, "RPBE": -20.6, "spread": 3.2}, "perfect crystal": {"r²SCAN": -18.7, "PBEsol": -20.5, "RPBE": -16.8, "spread": 3.7}}, "at_400_C": {"easiest direction": {"r²SCAN": -6.8, "PBEsol": -7.2, "RPBE": -5.4, "spread": 1.8}, "perfect crystal": {"r²SCAN": -4.4, "PBEsol": -5.3, "RPBE": -3.3, "spread": 2.0}}}}, "structures": {"of": "In in place of Ru, with one Ru vacancy, at the boundary, relaxed in r²SCAN", "cell_A": [[8.4373, 5.1668, 0.0], [-8.4373, 5.1668, 0.0], [0.0, 0.0, 27.0687]], "boundary_at_z_A": 13.53, "symbols": "Al Al Al Al Al Al Al Al Al Al Al Al Ru Ru Ru Ru Ru Ru Ru Ru Ru Ru Ru Ru Al Al Al Al Al Al Al Al Al Al Al Al Al Al Al Al Al Al Al Al Al Al Al Al Al Al Al Al Al Al Al Al Al Al Al Al Al Al Al Al Al Al Al Al Al Al Al Al Al Al Al Al Al Al Al Al Al Al Al Al Al Al Al Al Al Al Al Al Al Al Al Al Al Al Al Al Ru Ru Ru Ru Ru Ru Ru Ru Ru Ru Ru Ru Ru Ru Ru Ru Ru Ru Ru Ru Ru Ru Ru Ru Ru Ru Ru Ru Ru Ru Ru Ru Ru Ru Ru Ru Ru Ru Ru Ru Ru Ru Ru Ru Ru Ru Ru Ru Ru Ru Ru Ru Ru Ru Ru Ru Ru Ru Ru Ru Ru Ru Ru Ru Ru Ru Ru Ru Ru Ru Ru Ru Ru Ru In", "lowest_form_A": [[-3.16, 6.12, 0.0], [-1.06, 7.74, 1.36], [-1.06, 7.74, 25.71], [1.06, 0.95, 0.0], [3.16, 2.57, 1.36], [3.16, 2.57, 25.71], [1.06, 6.12, 0.0], [3.16, 7.74, 1.36], [3.16, 7.74, 25.71], [5.27, 6.12, 0.0], [7.38, 7.74, 1.36], [7.38, 7.74, 25.71], [-3.16, 8.68, 0.0], [-1.06, 10.3, 1.26], [-1.06, 10.3, 25.81], [1.06, 3.52, 0.0], [3.16, 5.14, 1.26], [3.16, 5.14, 25.81], [1.06, 8.68, 0.0], [3.16, 10.3, 1.26], [3.16, 10.3, 25.81], [5.27, 8.68, 0.0], [7.38, 10.3, 1.26], [7.38, 10.3, 25.81], [-3.16, 9.44, 2.52], [-1.06, 6.06, 3.74], [-3.16, 7.76, 4.92], [-1.06, 9.51, 6.17], [-3.16, 6.05, 7.37], [-1.06, 7.8, 8.61], [-3.16, 9.49, 9.78], [-0.92, 6.16, 10.94], [-3.16, 7.94, 12.18], [-1.05, 9.4, 13.54], [-3.16, 7.64, 14.89], [-1.04, 6.02, 16.04], [-3.16, 9.42, 17.29], [-1.05, 7.73, 18.46], [-3.16, 5.98, 19.72], [-1.06, 9.46, 20.9], [-3.16, 7.72, 22.15], [-1.06, 6.03, 23.32], [-3.16, 9.43, 24.55], [1.05, 4.28, 2.51], [3.16, 0.89, 3.74], [1.05, 2.59, 4.92], [3.16, 4.35, 6.17], [1.05, 0.88, 7.36], [3.17, 2.63, 8.61], [1.04, 4.36, 9.79], [3.04, 0.99, 10.94], [1.05, 2.64, 12.16], [3.16, 4.23, 13.54], [1.08, 2.55, 14.9], [3.16, 0.85, 16.04], [1.07, 4.26, 17.29], [3.16, 2.56, 18.46], [1.06, 0.82, 19.7], [3.16, 4.3, 20.9], [1.05, 2.55, 22.15], [3.16, 0.86, 23.33], [1.05, 4.26, 24.55], [1.05, 9.44, 2.51], [3.16, 6.05, 3.74], [1.05, 7.76, 4.92], [3.16, 9.52, 6.16], [1.06, 6.04, 7.36], [3.19, 7.82, 8.6], [1.07, 9.52, 9.79], [3.18, 6.11, 11.01], [1.07, 7.81, 12.16], [2.95, 9.34, 13.61], [1.03, 7.72, 14.9], [3.19, 6.02, 16.06], [1.04, 9.43, 17.29], [3.17, 7.73, 18.47], [1.05, 5.98, 19.7], [3.16, 9.47, 20.9], [1.05, 7.72, 22.15], [3.16, 6.03, 23.33], [1.05, 9.43, 24.55], [5.27, 9.44, 2.52], [7.38, 6.05, 3.74], [5.27, 7.75, 4.9], [7.39, 9.52, 6.16], [5.27, 6.04, 7.36], [7.36, 7.82, 8.6], [5.27, 9.47, 9.69], [7.37, 6.11, 11.01], [5.27, 7.65, 12.18], [7.6, 9.34, 13.62], [5.27, 7.67, 14.92], [7.36, 6.02, 16.06], [5.28, 9.42, 17.27], [7.38, 7.73, 18.47], [5.27, 5.98, 19.71], [7.38, 9.47, 20.9], [5.27, 7.72, 22.15], [7.38, 6.03, 23.33], [5.27, 9.42, 24.55], [-3.17, 6.85, 2.45], [-1.05, 8.63, 3.73], [-3.16, 10.34, 4.93], [-1.06, 6.93, 6.16], [-3.16, 8.63, 7.36], [-1.05, 5.21, 8.6], [-3.16, 6.89, 9.86], [-1.05, 8.69, 11.06], [-1.04, 6.8, 13.5], [-1.08, 8.59, 15.99], [-3.16, 6.84, 17.28], [-1.06, 5.15, 18.45], [-3.17, 8.57, 19.71], [-1.06, 6.88, 20.9], [-3.16, 10.31, 22.14], [-1.05, 8.6, 23.33], [-3.17, 6.84, 24.62], [1.05, 1.69, 2.46], [3.16, 3.46, 3.73], [1.06, 5.18, 4.92], [3.16, 1.76, 6.16], [1.05, 3.46, 7.36], [3.16, 0.05, 8.6], [1.0, 1.79, 9.77], [3.16, 3.52, 11.06], [1.02, 0.09, 12.27], [3.15, 1.63, 13.5], [1.02, 0.01, 14.85], [3.19, 3.43, 15.99], [1.05, 1.68, 17.28], [3.17, -0.02, 18.45], [1.05, 3.4, 19.71], [3.16, 1.72, 20.9], [1.05, 5.14, 22.14], [3.16, 3.44, 23.33], [1.05, 1.67, 24.62], [1.05, 6.85, 2.45], [3.16, 8.63, 3.73], [1.05, 10.35, 4.92], [3.16, 6.93, 6.16], [1.06, 8.63, 7.36], [3.17, 5.21, 8.6], [1.11, 6.96, 9.77], [3.22, 8.74, 11.13], [1.09, 5.25, 12.26], [3.17, 6.84, 13.55], [1.09, 5.17, 14.84], [3.16, 8.6, 16.01], [1.06, 6.85, 17.28], [3.17, 5.14, 18.48], [1.05, 8.57, 19.71], [3.16, 6.88, 20.91], [1.05, 10.31, 22.14], [3.16, 8.61, 23.33], [1.05, 6.84, 24.62], [5.27, 6.85, 2.45], [7.38, 8.63, 3.73], [5.27, 10.35, 4.93], [7.38, 6.93, 6.16], [5.27, 8.63, 7.32], [7.38, 5.21, 8.6], [5.27, 6.92, 9.79], [7.32, 8.74, 11.13], [5.28, 5.22, 12.28], [7.38, 6.84, 13.55], [5.27, 5.12, 14.81], [7.39, 8.6, 16.01], [5.27, 6.85, 17.28], [7.38, 5.14, 18.48], [5.27, 8.57, 19.71], [7.38, 6.88, 20.91], [5.27, 10.31, 22.14], [7.38, 8.61, 23.33], [5.27, 6.83, 24.61], [-3.16, 5.26, 12.46]], "top_of_the_easiest_route_A": [[-3.16, 6.12, 0.0], [-1.06, 7.74, 1.36], [-1.06, 7.74, 25.71], [1.06, 0.95, 0.0], [3.16, 2.57, 1.36], [3.16, 2.57, 25.71], [1.06, 6.12, 0.0], [3.16, 7.74, 1.36], [3.16, 7.74, 25.71], [5.27, 6.12, 0.0], [7.38, 7.74, 1.36], [7.38, 7.74, 25.71], [-3.16, 8.68, 0.0], [-1.06, 10.3, 1.26], [-1.06, 10.3, 25.81], [1.06, 3.52, 0.0], [3.16, 5.14, 1.26], [3.16, 5.14, 25.81], [1.06, 8.68, 0.0], [3.16, 10.3, 1.26], [3.16, 10.3, 25.81], [5.27, 8.68, 0.0], [7.38, 10.3, 1.26], [7.38, 10.3, 25.81], [-3.16, 9.43, 2.52], [-1.06, 6.04, 3.74], [-3.16, 7.74, 4.92], [-1.06, 9.49, 6.18], [-3.19, 6.03, 7.33], [-1.04, 7.8, 8.59], [-3.18, 9.45, 9.78], [-0.91, 6.21, 10.79], [-3.33, 7.66, 12.11], [-1.02, 9.58, 13.57], [-3.31, 7.82, 14.93], [-1.05, 5.98, 16.2], [-3.16, 9.47, 17.27], [-1.06, 7.76, 18.47], [-3.17, 6.03, 19.71], [-1.06, 9.49, 20.9], [-3.16, 7.74, 22.15], [-1.06, 6.04, 23.33], [-3.16, 9.43, 24.56], [1.06, 4.27, 2.51], [3.16, 0.88, 3.74], [1.05, 2.58, 4.92], [3.16, 4.32, 6.18], [1.02, 0.86, 7.32], [3.18, 2.62, 8.6], [1.03, 4.34, 9.79], [3.17, 0.89, 10.99], [0.91, 2.68, 12.12], [3.1, 4.26, 13.53], [1.06, 2.59, 14.91], [3.2, 0.92, 16.04], [1.05, 4.31, 17.33], [3.16, 2.6, 18.47], [1.05, 0.85, 19.71], [3.17, 4.32, 20.91], [1.05, 2.57, 22.16], [3.16, 0.88, 23.33], [1.06, 4.27, 24.56], [1.05, 9.43, 2.51], [3.16, 6.04, 3.74], [1.05, 7.74, 4.92], [3.15, 9.49, 6.14], [1.06, 6.02, 7.35], [3.2, 7.79, 8.56], [1.05, 9.48, 9.81], [3.15, 6.04, 11.04], [1.2, 7.87, 12.1], [3.27, 9.44, 13.51], [1.17, 7.82, 14.98], [3.19, 6.1, 16.09], [1.05, 9.46, 17.29], [3.18, 7.77, 18.47], [1.07, 6.02, 19.73], [3.16, 9.49, 20.91], [1.06, 7.74, 22.16], [3.16, 6.04, 23.33], [1.05, 9.43, 24.56], [5.27, 9.43, 2.51], [7.37, 6.04, 3.73], [5.27, 7.73, 4.89], [7.39, 9.49, 6.14], [5.28, 6.02, 7.38], [7.35, 7.77, 8.58], [5.18, 9.48, 9.58], [7.36, 6.07, 11.04], [5.15, 7.51, 12.3], [7.55, 9.29, 13.78], [5.28, 7.8, 14.93], [7.39, 6.02, 16.03], [5.29, 9.51, 17.24], [7.4, 7.74, 18.51], [5.28, 6.02, 19.72], [7.38, 9.48, 20.94], [5.28, 7.74, 22.15], [7.38, 6.04, 23.34], [5.27, 9.44, 24.56], [-3.16, 6.85, 2.45], [-1.06, 8.62, 3.74], [-3.17, 10.33, 4.93], [-1.05, 6.9, 6.16], [-3.16, 8.61, 7.36], [-1.08, 5.18, 8.57], [-3.14, 6.85, 9.8], [-1.08, 8.64, 11.17], [-2.11, 4.36, 11.72], [-3.09, 5.27, 14.69], [-1.06, 8.58, 15.93], [-3.16, 6.9, 17.27], [-1.06, 5.16, 18.54], [-3.16, 8.6, 19.7], [-1.05, 6.9, 20.91], [-3.16, 10.33, 22.15], [-1.05, 8.62, 23.34], [-3.16, 6.85, 24.62], [1.05, 1.68, 2.45], [3.16, 3.45, 3.74], [1.06, 5.16, 4.92], [3.15, 1.74, 6.15], [1.05, 3.44, 7.39], [3.12, 0.04, 8.56], [1.04, 1.73, 9.76], [3.09, 3.48, 11.06], [1.08, 0.11, 12.26], [3.08, 1.7, 13.52], [1.1, 0.03, 14.81], [3.12, 3.52, 16.04], [1.06, 1.71, 17.28], [3.17, 0.01, 18.47], [1.06, 3.43, 19.73], [3.16, 1.74, 20.91], [1.06, 5.16, 22.15], [3.16, 3.45, 23.34], [1.05, 1.68, 24.62], [1.05, 6.85, 2.45], [3.16, 8.62, 3.72], [1.04, 10.33, 4.91], [3.16, 6.9, 6.15], [1.06, 8.62, 7.35], [3.17, 5.19, 8.6], [1.12, 6.94, 9.75], [3.27, 8.68, 11.05], [0.98, 5.24, 12.25], [3.09, 6.84, 13.56], [1.08, 5.24, 14.9], [3.2, 8.7, 16.02], [1.06, 6.9, 17.31], [3.17, 5.18, 18.49], [1.06, 8.6, 19.72], [3.17, 6.91, 20.91], [1.05, 10.33, 22.15], [3.17, 8.62, 23.34], [1.05, 6.85, 24.62], [5.27, 6.84, 2.45], [7.38, 8.62, 3.73], [5.27, 10.33, 4.91], [7.37, 6.9, 6.15], [5.28, 8.6, 7.3], [7.38, 5.19, 8.63], [5.28, 6.93, 9.84], [5.25, 5.07, 12.26], [7.37, 6.89, 13.54], [5.24, 5.22, 14.79], [7.4, 8.6, 16.09], [5.29, 6.89, 17.3], [7.38, 5.16, 18.46], [5.28, 8.61, 19.7], [7.38, 6.89, 20.92], [5.27, 10.33, 22.15], [7.38, 8.62, 23.35], [5.27, 6.85, 24.62], [-1.06, 6.78, 13.49]]}, "notes_on_the_results": {"doubts": ["For In in place of Ru, with one Ru vacancy, at the boundary: in this narrow cell it can travel through its periodic image, by a closed row of displaced atoms or by leaving a part of itself behind, which is no lone defect's route. Such forms, and the hops whose proposed paths do so, were set aside. "]}, "run_times": ["search for forms and paths on the learned potential PET-MAD, 2 runs (175 atoms): 540 to 1,874 s each on 16 vCPUs (AMD EPYC).", "force constants on the learned potential PET-MAD, from which DFT's optimiser starts, 9 runs (175 atoms): 48 to 279 s each on 8 vCPUs (AMD EPYC, Intel Xeon).", "r²SCAN relaxations of forms, paths and saddles in the DFT code, 11 runs (175 atoms): 12 to 100 s each on one H100.", "search for forms and paths on the learned potential PET-MAD, 14 runs (127 to 175 atoms): 2 to 207 s each on 8 vCPUs (AMD EPYC, Intel Xeon).", "r²SCAN single point, with a search for lower electronic states, in the DFT code, 18 runs (127 to 175 atoms): 33 to 137 s each on one H100.", "PBEsol stresses of the perfect crystal, for its lattice, in the DFT code (2 atoms): 5 s on 16 vCPUs (AMD EPYC).", "PBEsol single point, with a search for lower electronic states, in the DFT code, 7 runs (127 to 176 atoms): 18 to 27 s each on one H100.", "RPBE stresses of the perfect crystal, for its lattice, in the DFT code (2 atoms): 5 s on 16 vCPUs (AMD EPYC).", "RPBE single point, with a search for lower electronic states, in the DFT code, 6 runs (127 to 175 atoms): 18 to 29 s each on one H100.", "r²SCAN single point, with a search for lower electronic states, in the DFT code, 2 runs (128 to 176 atoms): 28 to 91 s each on one H200.", "RPBE single point, with a search for lower electronic states, in the DFT code, 2 runs (128 to 176 atoms): 17 to 20 s each on one H200.", "r²SCAN relaxations of forms, paths and saddles in the DFT code, 10 runs (127 atoms): 168 to 500 s each on 8 vCPUs (AMD EPYC 9755).", "PBEsol single point, with a search for lower electronic states, in the DFT code (128 atoms): 17 s on one H200."]}